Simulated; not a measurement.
{"formula": "EuTiV2O8", "space_group": "C2", "property": "electric field gradients and quadrupole couplings", "method": {"name": "r²SCAN", "program": "dft", "known_error": "In our tests on 74 crystals, none a known magnet or with a U, 83 quadrupole couplings lay typically 10% from the measured ones, but small ones can be far off, and in four salts with nearly degenerate d orbitals Fe's Mössbauer splittings were mostly 1.6 to 3 times too large."}, "notes": ["The gradients are for atoms at rest. Vzz is the tensor's principal value of largest size. A coupling is the size of eQVzz/h, for the isotope's tabulated quadrupole moment Q (Stone, IAEA, INDC(NDS)-0833, 2021). A site's number counts its element's sites in the structure's order.", "Spin–orbit coupling is left out, which can move the gradients at and beside Eu. In our tests it moved some heavy elements' by next to nothing, and Bi's in Bi₂Se₃ by over half.", "We haven't compared a gradient at Eu with measurement, so the known error doesn't cover it.", "The gradients are those of the magnetic state, whose order, uneven filling of the orbitals or slight distortion can give a site a gradient or an asymmetry that the structure's symmetry forbids. Where it makes a site's atoms differ, the largest is given. An NQR line leaves out the hyperfine field of that order, which would split it.", "The remaining notes are on the crystal's structure and ground state.", "r²SCAN puts Eu's filled 4f levels too high, which narrows the gap of a compound of divalent Eu or closes it, and its volume can be 5% too small.", "Without a U, r²SCAN can turn an insulating oxide or halide with moments into a metal.", "r²SCAN can choose the wrong magnetic order in a metal."], "caution": "Some of these results are doubtful; see the notes after them.", "values": {"sites": {"Eu": {"Vzz_1e21_V_per_m2": 16.7, "asymmetry": 0.92, "isotope": "151Eu", "quadrupole_coupling_size_MHz": 366, "highest_NQR_line_MHz": 97.9}, "Ti": {"Vzz_1e21_V_per_m2": -2.62, "asymmetry": 0.82, "isotope": "49Ti", "quadrupole_coupling_size_MHz": 15.6, "highest_NQR_line_MHz": 3.11}, "V": {"Vzz_1e21_V_per_m2": 0.99, "asymmetry": 0.66, "Vzz_axis": "at 56° to its shortest bond (to O)", "isotope": "51V", "quadrupole_coupling_size_MHz": 1.25, "highest_NQR_line_MHz": 0.255}, "O1": {"Vzz_1e21_V_per_m2": 2.99, "asymmetry": 0.19, "isotope": "17O", "quadrupole_coupling_size_MHz": 1.85, "highest_NQR_line_MHz": 0.552}, "O2": {"Vzz_1e21_V_per_m2": 2.89, "asymmetry": 0.23, "isotope": "17O", "quadrupole_coupling_size_MHz": 1.79, "highest_NQR_line_MHz": 0.532}, "O3": {"Vzz_1e21_V_per_m2": -0.4, "asymmetry": 0.83, "isotope": "17O", "quadrupole_coupling_size_MHz": 0.25, "highest_NQR_line_MHz": 0.068}, "O4": {"Vzz_1e21_V_per_m2": 2.32, "asymmetry": 0.39, "isotope": "17O", "quadrupole_coupling_size_MHz": 1.43, "highest_NQR_line_MHz": 0.418}}}, "structure": {"cell": {"a": 8.488, "b": 5.64, "c": 7.004, "beta": 91.41}, "sites": [["Eu", "2a", 0, 0, 0], ["Ti", "2b", 0, 0.987, 0.5], ["V", "4c", 0.1337, 0.4876, 0.2774], ["O", "4c", -0.0192, 0.23, 0.7013], ["O", "4c", 0.024, 0.7515, 0.294], ["O", "4c", 0.2123, 0.4772, 0.0633], ["O", "4c", 0.2245, 0.9865, 0.5492]], "relaxed_in": "r²SCAN", "starting_structure": "a calculated one from the Open Quantum Materials Database"}, "ground_state": {"method": "r²SCAN", "program": "dft", "energy_above_hull_meV_per_atom": 23, "magnetic_order": "ferromagnetic", "kind_of_order_is_decided_in_this_method": false}, "notes_on_the_results": {"notes": ["By Löwdin's projections, V's d orbitals hold 3.27 electrons, and dxy + dx²−y² − (dxz + dyz)/2 − dz² is −0.02, with z along the axis of Vzz. These counts move charge from anions to cations, so they compare only between sites with like neighbours, and to about 0.03 electron. A positive imbalance makes Vzz more positive, but uneven p orbitals, which aren't counted, often outweigh it.", "At Eu, Ti, O1, O2, O3 and O4, a coarser mesh of k-points may change the gradient by up to a quarter, or by 0.04 × 10²¹ V/m² where it is small.", "Where the asymmetry is near 1, Vzz's sign and axis say little.", "The remaining notes are on the crystal's structure and ground state.", "The crystal's relaxation moved far from the starting structure.", "The magnetic order is undecided, since the lowest states are too close to rank with confidence."]}, "run_times": {"this_property": ["r²SCAN single point with electric field gradients, 2 runs (12 atoms, spin-polarised): 1.9 min (576 k-points) and 3.9 min (1,152 k-points) on 16 vCPUs (Intel Xeon).", "r²SCAN single point (12 atoms, 588 k-points, spin-polarised): 83 s on 16 vCPUs (AMD EPYC).", "Together these used 1.9 vCPU-hours."]}}